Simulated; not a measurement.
{"formula": "CeCu3Cr4O12", "space_group": "Im-3", "property": "plasma frequency and Fermi velocity", "method": {"name": "r²SCAN+U (U = 1 eV on Ce and 1 eV on Cr)", "program": "The DFT code and BoltzTraP2 26.3.1", "known_error": "In our tests on 28 metals, its plasma frequencies missed the measured ones by 13% in the median and were mostly too high, most of all in the magnets Fe and FeSn, at 1.7 and 2.6 times the measured."}, "notes": ["BoltzTraP2 interpolated the bands from 2321 irreducible k-points. The sums over the Fermi surface are at 300 K, without spin–orbit coupling, averaged over magnetic domains. The plasma frequency is Drude's, unscreened. All electrons are taken to have one mean free path λ, which isn't calculated. Correlations that make electrons heavier are left out.", "These figures depend on the U, and this method can leave a real Mott insulator metallic.", "These are the figures of the magnetic order that is given, and can change much with that order.", "Where Ce's 4f states lie at the Fermi level, their correlation can make the real velocity and plasma frequency far lower.", "The remaining notes are on the crystal's structure and ground state.", "r²SCAN binds monovalent Cu in oxides too weakly against divalent Cu and the metal, by about 0.1 eV for each Cu atom in our test against measurement. So it makes Cu₂O unstable against CuO and Cu, though the real one is stable.", "r²SCAN+U can choose the wrong magnetic order, or give one to a crystal that really has none."], "caution": "Some of these results are doubtful; see the notes after them.", "structure": {"cell": {"a": 7.302}, "sites": [["Ce", "2a", 0, 0, 0], ["Cu", "6b", 0, 0.5, 0.5], ["Cr", "8c", 0.25, 0.25, 0.25], ["O", "24g", 0, 0.1713, 0.3033]], "relaxed_in": "r²SCAN+U (U = 1 eV on Ce and 1 eV on Cr)", "starting_structure": "a calculated one from the Open Quantum Materials Database"}, "values": {"plasma_frequency_eV": 0.46, "rms_fermi_velocity_1e5_m_per_s": 0.98, "resistivity_times_mean_free_path_1e-16_ohm_m2": 247, "spin_polarisation_of_current_percent": 89}, "ground_state": {"method": "r²SCAN+U", "program": "dft", "energy_above_hull_meV_per_atom": 1, "magnetic_order": "ferrimagnetic", "kind_of_order_is_decided_in_this_method": false}, "notes_on_the_results": {"notes": ["The mean plasma frequency is 0.44 eV for the majority spin and 0.11 eV for the minority spin, which add in squares. In these sums the two spins have 0.07 and 0.01 states per eV and atom, with root-mean-square velocities of 1.00 and 0.78 × 10⁵ m/s. With one relaxation time, the current's spin polarisation is 89%, in favour of the majority spin.", "In this method it has few carriers, whose number rests on a slight overlap of the bands, so these figures are only rough.", "The remaining notes are on the crystal's structure and ground state.", "The magnetic order is undecided, since the lowest states are too close to rank with confidence.", "In its magnetic order, a distortion strains the crystal by up to 0.5% and shifts atoms by up to 0.03 Å, which is averaged out in the structure that is given.", "The crystal comes out as a metal with its U, which suits insulators: a U favours moments, and an order of charges or orbitals that would open a gap can be missed."]}, "run_times": {"this_property": ["r²SCAN+U single point with band energies, 12 runs (20 atoms, 8×8×8 k-mesh, spin-polarised): from 2.4 min (bands at 336 k-points) to 3.6 min (bands at 464 k-points) on 16 vCPUs (AMD EPYC), summing to 37 min.", "BoltzTraP2, band interpolation and Boltzmann transport, 4 runs (20 atoms, 7 bands): from 4 s (129 irreducible k-points) to 27 s (2,321 irreducible k-points) on 4 vCPUs (Intel Xeon), summing to 42 s.", "Together these used 10 vCPU-hours."]}}